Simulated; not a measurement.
{"formula": "Zn2Si2AsP3", "space_group": "C2", "property": "Seebeck coefficient against doping and temperature", "of": {"carriers": "electrons"}, "method": {"name": "Boltzmann equation at a constant relaxation time, on HSE06's bands with spin–orbit coupling, as our own script fitted them to its levels and r²SCAN's", "program": "The DFT code and BoltzTraP2 26.3.1"}, "notes": ["BoltzTraP2 interpolated the bands from 589 k-points that symmetry leaves distinct, and misses further points near the edges by about 1 meV.", "Each mass is that of one parabolic band with as many electrons and the same conductivity or Seebeck coefficient.", "The values without an axis are for grains of all orientations side by side. In so low a symmetry the axes are the conductivity's principal ones, which are found anew at each doping and temperature.", "While one sign of carrier conducts, the coefficient depends on how the relaxation time changes with energy, and not on its length. The second set of values has scattering in proportion to the density of states, which in doped crystals missed measurements by more, nearly always falling short, and sometimes had the wrong sign.", "Doping only moves the Fermi level in the static crystal's bands, which is crude at 10²¹ per cm³. Phonon drag and polarons are left out, and whether the crystal can be so doped or so heated isn't calculated.", "The remaining notes are on the crystal's structure and ground state.", "The gap in r²SCAN is typically 20 to 30% too narrow, by our tests."], "caution": "Some of these results are doubtful; see the notes after them.", "structure": {"cell": {"a": 11.868, "b": 5.424, "c": 5.442, "beta": 116.99}, "sites": [["Zn", "4c", 0.1287, 0, 0.8703], ["Si", "4c", 0.1268, 0.5136, 0.3822], ["As", "2a", 0, 0.2696, 0], ["P", "2b", 0, 0.7427, 0.5], ["P", "4c", 0.2499, 0.7595, 0.268]], "relaxed_in": "r²SCAN", "starting_structure": "a calculated one from the Materials Project"}, "values": {"net_doping_per_cm3": [1e+18, 1e+19, 1e+20, 1e+21], "seebeck_coefficient_microvolt_per_K": {"300 K": [-463, -273, -117, -33], "600 K": [-570, -374, -190, -65], "900 K": [-630, -433, -242, -97]}, "seebeck_coefficient_with_scattering_by_density_of_states_microvolt_per_K": {"300 K": [-360, -182, -72, -8], "600 K": [-490, -297, -134, -22], "900 K": [-557, -361, -178, -41]}, "seebeck_coefficient_by_axis_microvolt_per_K": {"best conducting": {"300 K": [-453, -263, -106, -29], "600 K": [-558, -362, -186, -58], "900 K": [-625, -428, -240, -92]}, "second": {"300 K": [-444, -257, -128, -34], "600 K": [-587, -389, -190, -66], "900 K": [-632, -434, -239, -93]}, "third": {"300 K": [-505, -309, -117, -36], "600 K": [-567, -372, -193, -72], "900 K": [-634, -437, -249, -106]}}, "conductivity_over_relaxation_time_1e18_per_ohm_m_s": {"300 K": [0.076, 0.75, 7.0, 56], "600 K": [0.069, 0.69, 6.6, 55], "900 K": [0.064, 0.64, 6.2, 53]}, "conductivity_over_relaxation_time_by_axis_1e18_per_ohm_m_s": {"best conducting": {"300 K": [0.096, 0.94, 8.0, 60], "600 K": [0.079, 0.78, 7.3, 58], "900 K": [0.07, 0.7, 6.8, 56]}, "second": {"300 K": [0.074, 0.7, 7.0, 55], "600 K": [0.067, 0.67, 6.8, 54], "900 K": [0.065, 0.65, 6.3, 53]}, "third": {"300 K": [0.058, 0.61, 5.9, 52], "600 K": [0.061, 0.61, 5.7, 52], "900 K": [0.057, 0.57, 5.6, 51]}}, "undoped_seebeck_coefficient_microvolt_per_K": {"900 K": -132}, "undoped_seebeck_coefficient_with_scattering_by_density_of_states_microvolt_per_K": {"900 K": -223}, "undoped_seebeck_coefficient_by_axis_microvolt_per_K": {"best conducting": {"900 K": -33}, "second": {"900 K": -296}, "third": {"900 K": -75}}, "undoped_conductivity_over_relaxation_time_1e18_per_ohm_m_s": {"900 K": 6.3e-05}, "undoped_conductivity_over_relaxation_time_by_axis_1e18_per_ohm_m_s": {"best conducting": {"900 K": 6.9e-05}, "second": {"900 K": 6.2e-05}, "third": {"900 K": 5.8e-05}}, "undoped_carriers_of_each_sign_per_cm3": {"900 K": 560000000000000.0}, "fermi_level_above_the_conduction_band_bottom_eV": {"300 K": [-0.06, 0.0, 0.1, 0.36], "600 K": [-0.2, -0.07, 0.07, 0.35], "900 K": [-0.36, -0.18, 0.02, 0.33]}, "conductivity_mass_in_electron_masses": {"300 K": [0.37, 0.38, 0.4, 0.51], "600 K": [0.41, 0.41, 0.43, 0.52], "900 K": [0.44, 0.44, 0.45, 0.53]}, "seebeck_mass_in_electron_masses": {"300 K": [0.79, 0.82, 0.94, 1.1], "600 K": [0.91, 0.91, 0.94, 1.1], "900 K": [0.96, 0.96, 0.98, 1.2]}, "highest_power_factor_over_relaxation_time_1e10_W_per_m_K2_s": {"300 K": 9.5, "600 K": 26, "900 K": 50}, "doping_at_that_power_factor_per_cm3": {"300 K": 9e+19, "600 K": 2e+20, "900 K": 1e+21}, "seebeck_coefficient_at_that_power_factor_microvolt_per_K": {"300 K": -123, "600 K": -139, "900 K": -97}, "with_a_coefficient_of_at_least_100_microvolt_per_K": {"highest_power_factor_over_relaxation_time_1e10_W_per_m_K2_s": {"900 K": 50}, "doping_at_that_power_factor_per_cm3": {"900 K": 9e+20}, "seebeck_coefficient_at_that_power_factor_microvolt_per_K": {"900 K": -100}}, "gap_of_these_bands_eV": 1.88}, "ground_state": {"method": "r²SCAN", "program": "dft", "energy_above_hull_meV_per_atom": 4, "magnetic_order": "none"}, "notes_on_the_results": {"notes": ["The bands are r²SCAN's, corrected by a fit to HSE06's own levels at 56 k-points. Near the edges the fit misses a point that is left out of it by about 3 meV, on average.", "The bands have a gap of 1.88 eV, against a gap of 1.48 eV in r²SCAN with spin–orbit coupling.", "Within 0.3 eV of their bottom, the conduction bands have minima at Γ (one valley), at a point near k = (1, 0.12, 0) (2 valleys, 0.03 eV higher) and at a point near k = (1.05, 0, −0.07) (2 valleys, 0.28 eV higher). Here k is in the reciprocal axes of the conventional cell. Valleys with a barrier of under 15 meV between them count as one.", "The undoped values hang on the gap, and the coefficient above all on the assumption that electrons and holes have the same relaxation time. At 900 K they hold only for a perfect crystal, since a real one's defects can outnumber so few carriers. At 900 K the coefficient can be tens of μV/K off, since the sums count no state over 18 kT from the Fermi level. At 300 and 600 K the gap is too wide for the sums to give them.", "The highest power factor is sought among the dopings of 10¹⁷ to 10²¹ per cm³ that give the coefficient the carriers' own sign, and leave the Fermi level within 0.5 eV of the gap. At 900 K it is still rising at one of those limits. At 900 K its coefficient is under 100 μV/K in size, so the carriers' own conduction of heat would leave a poor thermoelectric."], "on_the_method": {"known_error": "In our only tests with gaps over 1 eV in r²SCAN, on three oxides and TiCoSb, whose gaps reach 2.2 eV, it fell short of all 14 measured coefficients, typically by a third."}}, "run_times": {"this_property": ["r²SCAN+SOC single point with band energies, 8 runs (8 atoms, 60 k-points): from 10 s (bands at 17 k-points) to 27 s (bands at 130 k-points) on 16 vCPUs (AMD EPYC), summing to 2.5 min.", "Gaussian-process model of a hybrid's correction to the bands, 3 runs: 2 to 3 s each on 4 vCPUs (AMD EPYC), summing to 7 s.", "HSE06+SOC single point with band energies, 2 runs (8 atoms, 48 k-points, light settings): 1.9 min (bands at 22 k-points) and 2.4 min (bands at 17 k-points) on 16 vCPUs (AMD EPYC).", "BoltzTraP2, band interpolation and Boltzmann transport (8 atoms, 16 bands, 589 irreducible k-points): 38 s on 4 vCPUs (AMD EPYC).", "BoltzTraP2, band interpolation and search for valleys (8 atoms, 16 bands, 589 irreducible k-points): 35 s on 4 vCPUs (AMD EPYC).", "Together these used 1.9 vCPU-hours."]}}